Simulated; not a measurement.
{"series": "Permittivity and gap: rock-salt MgO with n times 1 Be for Mg, with its cations in a quasi-random order, as a (111) film at −1% biaxial strain", "what_changes": "the share", "about": "These values are gathered from the members' own records, and the series may have further members that aren't given here. A pair of members is compared in the methods that have both. The methods disagree on it if two put it in opposite orders, each by more than any stated margin, and it's otherwise too close to tell if one is within that margin. Signs are counted likewise. A percentage is null where the mean size is within the margin. Agreement between methods doesn't show that they're right.", "quantities": [{"quantity": "1000 over the static permittivity normal to the film", "methods_and_checks": [{"for": ["n = 0"], "about": "DFT in VASP at 0 K, in small ordered cells, from structures that the learned potential PET-MAD proposed. Each functional has its own relaxations. Of the checks against measurements that bear on such cells, r²SCAN+rVV10 passed 2 and missed 1, as the members' records say. Measured films of about Mg₁₃Be₃O₁₆ have a permittivity of 18 (Lee and others), nearly twice MgO's, which this method misses: r²SCAN+rVV10 gives about 9.6, against MgO's 9.5."}, {"for": ["n = 1 in 16 formula units, Mg₁₅BeO₁₆", "n = 2 in 16 formula units, Mg₁₄Be₂O₁₆", "n = 4 in 16 formula units, Mg₁₂Be₄O₁₆"], "about": "DFT in VASP at 0 K, in small ordered cells, from structures that the learned potential PET-MAD proposed. Each functional has its own relaxations. Of the checks against measurements that bear on such cells, r²SCAN+rVV10 passed 2 and missed 2, as the members' records say. It missed the check of changes with doping and alloying. A doped cell is one arrangement in one shape of cell, either of which can decide the sign of a change. Measured films of about Mg₁₃Be₃O₁₆ have a permittivity of 18 (Lee and others), nearly twice MgO's, which this method misses: r²SCAN+rVV10 gives about 9.6, against MgO's 9.5."}], "members": [{"member": "n = 0", "r²SCAN+rVV10": 110.6, "PBEsol": 103.6, "LDA": 110.9}, {"member": "n = 1 in 16 formula units, Mg₁₅BeO₁₆", "note": "By formal charges, its ions' shifts give a polarisation in µC/cm² of 10.9 in r²SCAN+rVV10, 10.6 in PBEsol and 10.1 in the LDA.", "r²SCAN+rVV10": 99.5, "PBEsol": 92.5, "LDA": 96.3}, {"member": "n = 2 in 16 formula units, Mg₁₄Be₂O₁₆", "note": "By formal charges, its ions' shifts give a polarisation in µC/cm² of 18.9 in r²SCAN+rVV10, 18.3 in PBEsol and 17.7 in the LDA.", "r²SCAN+rVV10": 107.5, "PBEsol": 101.0, "LDA": 105.5}, {"member": "n = 4 in 16 formula units, Mg₁₂Be₄O₁₆", "note": "As the cell repeats, its added Be atoms form endless rows of sites under 4 Å apart. By formal charges, its ions' shifts give a polarisation in µC/cm² of 50.4 in r²SCAN+rVV10, 48.9 in PBEsol and 47.8 in the LDA. Its own record lists a doubt.", "r²SCAN+rVV10": 112.5, "PBEsol": 106.2, "LDA": 110.4}], "agreement": {"margin": 0.8, "all methods": {"on_each_member's_sign": {"agree": 4, "disagree": 0}, "on_each_pair's_order": {"agree": 5, "disagree": 0, "too_close_to_tell": 1}}, "PBEsol against r²SCAN+rVV10": {"on_each_member's_sign": {"agree": 4, "disagree": 0}, "on_each_pair's_order": {"agree": 6, "disagree": 0}, "mean_difference": -6.7, "mean_absolute_difference_as_percent_of_the_mean_size": 6.2, "mean_absolute_difference_in_changes_between_members_as_percent_of_their_mean_size": 6.2}, "LDA against r²SCAN+rVV10": {"on_each_member's_sign": {"agree": 4, "disagree": 0}, "on_each_pair's_order": {"agree": 5, "disagree": 0, "too_close_to_tell": 1}, "mean_difference": -1.75, "mean_absolute_difference_as_percent_of_the_mean_size": 1.8, "mean_absolute_difference_in_changes_between_members_as_percent_of_their_mean_size": 25.2}}}, {"quantity": "1000 over the mean static permittivity", "methods_and_checks": [{"for": ["n = 0"], "about": "DFT in VASP at 0 K, in small ordered cells, from structures that the learned potential PET-MAD proposed. Each functional has its own relaxations. Of the checks against measurements that bear on such cells, r²SCAN+rVV10 passed 2 and missed 1, as the members' records say. Measured films of about Mg₁₃Be₃O₁₆ have a permittivity of 18 (Lee and others), nearly twice MgO's, which this method misses: r²SCAN+rVV10 gives about 9.6, against MgO's 9.5."}, {"for": ["n = 1 in 16 formula units, Mg₁₅BeO₁₆", "n = 2 in 16 formula units, Mg₁₄Be₂O₁₆", "n = 4 in 16 formula units, Mg₁₂Be₄O₁₆"], "about": "DFT in VASP at 0 K, in small ordered cells, from structures that the learned potential PET-MAD proposed. Each functional has its own relaxations. Of the checks against measurements that bear on such cells, r²SCAN+rVV10 passed 2 and missed 2, as the members' records say. It missed the check of changes with doping and alloying. A doped cell is one arrangement in one shape of cell, either of which can decide the sign of a change. Measured films of about Mg₁₃Be₃O₁₆ have a permittivity of 18 (Lee and others), nearly twice MgO's, which this method misses: r²SCAN+rVV10 gives about 9.6, against MgO's 9.5."}], "members": [{"member": "n = 0", "r²SCAN+rVV10": 110.9, "PBEsol": 103.9, "LDA": 111.1}, {"member": "n = 1 in 16 formula units, Mg₁₅BeO₁₆", "note": "By formal charges, its ions' shifts give a polarisation in µC/cm² of 10.9 in r²SCAN+rVV10, 10.6 in PBEsol and 10.1 in the LDA.", "r²SCAN+rVV10": 104.5, "PBEsol": 97.8, "LDA": 102.5}, {"member": "n = 2 in 16 formula units, Mg₁₄Be₂O₁₆", "note": "By formal charges, its ions' shifts give a polarisation in µC/cm² of 18.9 in r²SCAN+rVV10, 18.3 in PBEsol and 17.7 in the LDA.", "r²SCAN+rVV10": 104.9, "PBEsol": 98.2, "LDA": 102.1}, {"member": "n = 4 in 16 formula units, Mg₁₂Be₄O₁₆", "note": "As the cell repeats, its added Be atoms form endless rows of sites under 4 Å apart. By formal charges, its ions' shifts give a polarisation in µC/cm² of 50.4 in r²SCAN+rVV10, 48.9 in PBEsol and 47.8 in the LDA. Its own record lists a doubt.", "r²SCAN+rVV10": 105.8, "PBEsol": 99.0, "LDA": 102.5}], "agreement": {"margin": 0.8, "all methods": {"on_each_member's_sign": {"agree": 4, "disagree": 0}, "on_each_pair's_order": {"agree": 3, "disagree": 0, "too_close_to_tell": 3}}, "PBEsol against r²SCAN+rVV10": {"on_each_member's_sign": {"agree": 4, "disagree": 0}, "on_each_pair's_order": {"agree": 4, "disagree": 0, "too_close_to_tell": 2}, "mean_difference": -6.8, "mean_absolute_difference_as_percent_of_the_mean_size": 6.4, "mean_absolute_difference_in_changes_between_members_as_percent_of_their_mean_size": 5.0}, "LDA against r²SCAN+rVV10": {"on_each_member's_sign": {"agree": 4, "disagree": 0}, "on_each_pair's_order": {"agree": 3, "disagree": 0, "too_close_to_tell": 3}, "mean_difference": -1.98, "mean_absolute_difference_as_percent_of_the_mean_size": 1.9, "mean_absolute_difference_in_changes_between_members_as_percent_of_their_mean_size": 56.2}}}, {"quantity": "the permittivity between fields of ±1 MV/cm normal to the film", "methods_and_checks": [{"for": ["n = 0"], "about": "DFT in VASP at 0 K, in small ordered cells, from structures that the learned potential PET-MAD proposed. Each functional has its own relaxations. For such cells it has no check against measurements."}, {"for": ["n = 1 in 16 formula units, Mg₁₅BeO₁₆", "n = 2 in 16 formula units, Mg₁₄Be₂O₁₆", "n = 4 in 16 formula units, Mg₁₂Be₄O₁₆"], "about": "DFT in VASP at 0 K, in small ordered cells, from structures that the learned potential PET-MAD proposed. Each functional has its own relaxations. For such cells it has no check against measurements. A doped cell is one arrangement in one shape of cell, either of which can decide the sign of a change."}], "members": [{"member": "n = 0", "r²SCAN+rVV10": 9.06, "PBEsol": 9.66, "LDA": 9.0}, {"member": "n = 1 in 16 formula units, Mg₁₅BeO₁₆", "r²SCAN+rVV10": 10.1, "PBEsol": 10.8, "LDA": 10.4}, {"member": "n = 2 in 16 formula units, Mg₁₄Be₂O₁₆", "r²SCAN+rVV10": 9.3, "PBEsol": 9.9, "LDA": 9.49}, {"member": "n = 4 in 16 formula units, Mg₁₂Be₄O₁₆", "note": "As the cell repeats, its added Be atoms form endless rows of sites under 4 Å apart. Its own record lists a doubt.", "r²SCAN+rVV10": 8.89, "PBEsol": 9.42, "LDA": 9.05}], "agreement": {"margin": 0.3, "all methods": {"on_each_member's_sign": {"agree": 4, "disagree": 0}, "on_each_pair's_order": {"agree": 4, "disagree": 0, "too_close_to_tell": 2}}, "PBEsol against r²SCAN+rVV10": {"on_each_member's_sign": {"agree": 4, "disagree": 0}, "on_each_pair's_order": {"agree": 4, "disagree": 0, "too_close_to_tell": 2}, "mean_difference": 0.607, "mean_absolute_difference_as_percent_of_the_mean_size": 6.5, "mean_absolute_difference_in_changes_between_members_as_percent_of_their_mean_size": 13.2}, "LDA against r²SCAN+rVV10": {"on_each_member's_sign": {"agree": 4, "disagree": 0}, "on_each_pair's_order": {"agree": 4, "disagree": 0, "too_close_to_tell": 2}, "mean_difference": 0.147, "mean_absolute_difference_as_percent_of_the_mean_size": 1.9, "mean_absolute_difference_in_changes_between_members_as_percent_of_their_mean_size": 28.7}}}, {"quantity": "the gap, in eV", "methods_and_checks": [{"for": ["n = 0"], "about": "DFT in VASP at 0 K, in small ordered cells, from structures that the learned potential PET-MAD proposed. Each functional has its own relaxations, but for the hybrids and any G₀W₀, which are on the r²SCAN+rVV10 structures. Of the checks against measurements that bear on such cells, HSE06 passed 1 and missed none, as the members' records say."}, {"for": ["n = 1 in 16 formula units, Mg₁₅BeO₁₆", "n = 2 in 16 formula units, Mg₁₄Be₂O₁₆", "n = 4 in 16 formula units, Mg₁₂Be₄O₁₆"], "about": "DFT in VASP at 0 K, in small ordered cells, from structures that the learned potential PET-MAD proposed. Each functional has its own relaxations, but for the hybrids and any G₀W₀, which are on the r²SCAN+rVV10 structures. Of the checks against measurements that bear on such cells, HSE06 passed 1 and missed none, as the members' records say. A doped cell is one arrangement in one shape of cell, either of which can decide the sign of a change."}], "members": [{"member": "n = 0", "r²SCAN+rVV10": 5.88, "PBEsol": 4.77, "LDA": 5.17, "HSE06": 6.81, "dielectric-dependent hybrid": 8.28}, {"member": "n = 1 in 16 formula units, Mg₁₅BeO₁₆", "r²SCAN+rVV10": 5.68, "PBEsol": 4.62, "LDA": 5.03, "HSE06": 6.61, "dielectric-dependent hybrid": 8.04}, {"member": "n = 2 in 16 formula units, Mg₁₄Be₂O₁₆", "r²SCAN+rVV10": 5.65, "PBEsol": 4.6, "LDA": 5.0, "HSE06": 6.59, "dielectric-dependent hybrid": 8.01}, {"member": "n = 4 in 16 formula units, Mg₁₂Be₄O₁₆", "note": "As the cell repeats, its added Be atoms form endless rows of sites under 4 Å apart. Its own record lists a doubt.", "r²SCAN+rVV10": 5.61, "PBEsol": 4.59, "LDA": 4.94, "HSE06": 6.58, "dielectric-dependent hybrid": 8.01}], "agreement": {"margin": 0.02, "all methods": {"on_each_member's_sign": {"agree": 4, "disagree": 0}, "on_each_pair's_order": {"agree": 4, "disagree": 0, "too_close_to_tell": 2}}, "PBEsol against r²SCAN+rVV10": {"on_each_member's_sign": {"agree": 4, "disagree": 0}, "on_each_pair's_order": {"agree": 4, "disagree": 0, "too_close_to_tell": 2}, "mean_difference": -1.06, "mean_absolute_difference_as_percent_of_the_mean_size": 18.6, "mean_absolute_difference_in_changes_between_members_as_percent_of_their_mean_size": 33.3}, "LDA against r²SCAN+rVV10": {"on_each_member's_sign": {"agree": 4, "disagree": 0}, "on_each_pair's_order": {"agree": 6, "disagree": 0}, "mean_difference": -0.67, "mean_absolute_difference_as_percent_of_the_mean_size": 11.7, "mean_absolute_difference_in_changes_between_members_as_percent_of_their_mean_size": 23.8}, "HSE06 against r²SCAN+rVV10": {"on_each_member's_sign": {"agree": 4, "disagree": 0}, "on_each_pair's_order": {"agree": 4, "disagree": 0, "too_close_to_tell": 2}, "mean_difference": 0.942, "mean_absolute_difference_as_percent_of_the_mean_size": 16.5, "mean_absolute_difference_in_changes_between_members_as_percent_of_their_mean_size": 15.5}, "dielectric-dependent hybrid against r²SCAN+rVV10": {"on_each_member's_sign": {"agree": 4, "disagree": 0}, "on_each_pair's_order": {"agree": 5, "disagree": 0, "too_close_to_tell": 1}, "mean_difference": 2.38, "mean_absolute_difference_as_percent_of_the_mean_size": 41.7, "mean_absolute_difference_in_changes_between_members_as_percent_of_their_mean_size": 19.0}}}]}